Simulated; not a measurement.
{"series": "Oxygen vacancies in amorphous In–Ga–Zn oxides with Ga:Zn = 1:1", "what_changes": "In's share of the cations, and the rate of cooling where the members' names differ in it", "about": "These values are gathered from the members' own records, and the series may have further members that aren't given here. A pair of members is compared in the methods that have both. The methods disagree on it if two put it in opposite orders, each by more than any stated margin, and it's otherwise too close to tell if one is within that margin. Signs are counted likewise. A percentage is null where the mean size is within the margin. Agreement between methods doesn't show that they're right.", "quantities": [{"quantity": "the share of sites that aren't at charge +2 with the Fermi level at the conduction edge, before any hop, in %", "methods_and_checks": ["Plane-wave PAW DFT, in periodic amorphous cells of about 72 metal atoms that a learned potential quenched and r²SCAN relaxed. r²SCAN found the structures, and the hybrids are single points there. DD-PBE0 has 1/ε∞ of exact exchange, and HISS is a double range-separated hybrid. \"HSE06, relaxed\" is no single point, but has each structure converged again in HSE06. At each charge DFT relaxed starting structures about the site, and for a full shell that stayed there a learned potential proposed more. The lowest form at the site was taken, which needn't be the lowest in the cell. Where hops were searched, it then settled, step by step, into any lower minimum that it reaches with its electrons kept, either over less than 0.2 eV or, if that minimum is no hop away, by a way no higher than its lowest hop. Values are for the settled form unless they say otherwise. A vacancy lies at that O site of the perfect film which is left over when all O are matched to those by the least movement, so it can move while trapped electrons stay on some of the same metals. An ionised one often settles at another site, and its main level then includes that move. Annealing, which wasn't done, would let an ionised one find lower sites and the glass close up further about it, and so raise its levels. A formation energy has the Fermi level at the conduction edge, counts O from ½O₂ and H from ½H₂ at rest, and has Kumagai and Oba's correction for a charge's images. A level (q/q′) is the Fermi level at which those charges tie. Levels are counted from the same method's conduction edge in the perfect cell, with its atoms at rest, so a negative one is in the gap and a positive one in the band. A site that traps nothing in r²SCAN counts as a donor in the hybrids too, in which no search was made. From each method's conduction edge, 29 levels lay on average 0.57 eV higher in r²SCAN than in the RPA with G₀W₀'s edge, and 0.40 higher in HSE06 (19 and 14% of G₀W₀'s gap). DD-PBE0's and HISS's differed from the RPA's by 2 and 5% of it (root mean squares), though their gaps are 17% wider. In a larger sample r²SCAN's offset from the RPA was about 60% greater in Ga₂O₃ than in In-rich films, and HSE06's 35% (from seven and eight levels), so both probably understate a fall in levels with Ga. Shallow forms may ionise in a larger cell, and are commonest in films with little Ga. We found no measured thermodynamic level or formation energy of this defect in an amorphous film, so those and their trends with composition are unchecked. In crystalline ZnO, each method makes the vacancy deep, with no stable +1 charge, as is observed. Its filled level's depth there was 32% (1.0 eV) less than its absorption peak's energy in HSE06, which misses our bar of 0.8 eV, and 9 to 11% less in DD-PBE0 and HISS. With no bar set, 53 neutral vacancies' filled levels in amorphous InGaZnO₄ were compared with the mean optical depths of states in two sorts of transistor, which were put down to vacancies only by comparison with DFT. On average HSE06's were 17 and 31% too shallow, DD-PBE0's 36 and 13% too deep, and HISS's within 15%. HSE06's gap of amorphous InGaZnO₄ is 21% under measured ones, and DD-PBE0's and HISS's are 8 to 9% over."], "members": [{"member": "In:Ga:Zn = 0:1:1, cooled at 10 K/ps", "note": "Of 32 sites.", "r²SCAN": 53.0, "HSE06": 75.0, "DD-PBE0": 94.0, "HISS": 88.0}, {"member": "In:Ga:Zn = 1:1:1, cooled at 10 K/ps", "note": "Of 64 sites.", "r²SCAN": 14.0, "HSE06": 34.0, "DD-PBE0": 73.0, "HISS": 59.0}, {"member": "In:Ga:Zn = 2:1:1, cooled at 10 K/ps", "note": "Of 32 sites.", "r²SCAN": 6.0, "HSE06": 19.0, "DD-PBE0": 53.0, "HISS": 50.0}, {"member": "In:Ga:Zn = 3:1:1, cooled at 10 K/ps", "note": "Of 32 sites.", "r²SCAN": 3.0, "HSE06": 16.0, "DD-PBE0": 56.0, "HISS": 53.0}, {"member": "In:Ga:Zn = 4:1:1, cooled at 10 K/ps", "note": "Of 28 sites.", "r²SCAN": 0.0, "HSE06": 4.0, "DD-PBE0": 39.0, "HISS": 32.0}, {"member": "In:Ga:Zn = 10:1:1, cooled at 30 K/ps", "note": "Of 28 sites.", "r²SCAN": 0.0, "HSE06": 11.0, "DD-PBE0": 18.0, "HISS": 14.0}], "agreement": {"margin": 13.0, "all methods": {"on_each_member's_sign": {"agree": 2, "disagree": 0, "too_close_to_tell": 4}, "on_each_pair's_order": {"agree": 7, "disagree": 0, "too_close_to_tell": 8}}, "HSE06 against r²SCAN": {"on_each_member's_sign": {"agree": 2, "disagree": 0, "too_close_to_tell": 4}, "on_each_pair's_order": {"agree": 7, "disagree": 0, "too_close_to_tell": 8}, "mean_difference": 13.8, "mean_absolute_difference_as_percent_of_the_mean_size": null, "mean_absolute_difference_in_changes_between_members_as_percent_of_their_mean_size": 37.7}, "DD-PBE0 against r²SCAN": {"on_each_member's_sign": {"agree": 2, "disagree": 0, "too_close_to_tell": 4}, "on_each_pair's_order": {"agree": 7, "disagree": 0, "too_close_to_tell": 8}, "mean_difference": 42.8, "mean_absolute_difference_as_percent_of_the_mean_size": null, "mean_absolute_difference_in_changes_between_members_as_percent_of_their_mean_size": 81.6}, "HISS against r²SCAN": {"on_each_member's_sign": {"agree": 2, "disagree": 0, "too_close_to_tell": 4}, "on_each_pair's_order": {"agree": 7, "disagree": 0, "too_close_to_tell": 8}, "mean_difference": 36.7, "mean_absolute_difference_as_percent_of_the_mean_size": null, "mean_absolute_difference_in_changes_between_members_as_percent_of_their_mean_size": 73.5}}}, {"quantity": "the mean over sites of the level (+2/0) from the conduction edge, in eV", "methods_and_checks": ["Plane-wave PAW DFT, in periodic amorphous cells of about 72 metal atoms that a learned potential quenched and r²SCAN relaxed. r²SCAN found the structures, and the hybrids are single points there. DD-PBE0 has 1/ε∞ of exact exchange, and HISS is a double range-separated hybrid. \"HSE06, relaxed\" is no single point, but has each structure converged again in HSE06. At each charge DFT relaxed starting structures about the site, and for a full shell that stayed there a learned potential proposed more. The lowest form at the site was taken, which needn't be the lowest in the cell. Where hops were searched, it then settled, step by step, into any lower minimum that it reaches with its electrons kept, either over less than 0.2 eV or, if that minimum is no hop away, by a way no higher than its lowest hop. Values are for the settled form unless they say otherwise. A vacancy lies at that O site of the perfect film which is left over when all O are matched to those by the least movement, so it can move while trapped electrons stay on some of the same metals. An ionised one often settles at another site, and its main level then includes that move. Annealing, which wasn't done, would let an ionised one find lower sites and the glass close up further about it, and so raise its levels. A formation energy has the Fermi level at the conduction edge, counts O from ½O₂ and H from ½H₂ at rest, and has Kumagai and Oba's correction for a charge's images. A level (q/q′) is the Fermi level at which those charges tie. Levels are counted from the same method's conduction edge in the perfect cell, with its atoms at rest, so a negative one is in the gap and a positive one in the band. A site that has no such form, as one that traps nothing, has no value. Two sites of a cell that give the same values, as where they lead to one form, count once. The methods share their sites, so they can agree on a difference that is only the sites' scatter, and the margin is only about one standard error of a difference. From each method's conduction edge, 29 levels lay on average 0.57 eV higher in r²SCAN than in the RPA with G₀W₀'s edge, and 0.40 higher in HSE06 (19 and 14% of G₀W₀'s gap). DD-PBE0's and HISS's differed from the RPA's by 2 and 5% of it (root mean squares), though their gaps are 17% wider. In a larger sample r²SCAN's offset from the RPA was about 60% greater in Ga₂O₃ than in In-rich films, and HSE06's 35% (from seven and eight levels), so both probably understate a fall in levels with Ga. Shallow forms may ionise in a larger cell, and are commonest in films with little Ga. We found no measured thermodynamic level or formation energy of this defect in an amorphous film, so those and their trends with composition are unchecked. In crystalline ZnO, each method makes the vacancy deep, with no stable +1 charge, as is observed. Its filled level's depth there was 32% (1.0 eV) less than its absorption peak's energy in HSE06, which misses our bar of 0.8 eV, and 9 to 11% less in DD-PBE0 and HISS. With no bar set, 53 neutral vacancies' filled levels in amorphous InGaZnO₄ were compared with the mean optical depths of states in two sorts of transistor, which were put down to vacancies only by comparison with DFT. On average HSE06's were 17 and 31% too shallow, DD-PBE0's 36 and 13% too deep, and HISS's within 15%. HSE06's gap of amorphous InGaZnO₄ is 21% under measured ones, and DD-PBE0's and HISS's are 8 to 9% over."], "members": [{"member": "In:Ga:Zn = 0:1:1, cooled at 10 K/ps", "note": "Over 32 of 32 sites, with a standard error of about 0.09.", "r²SCAN": -0.06, "HSE06": -0.32, "DD-PBE0": -0.83, "HISS": -0.63, "HSE06, relaxed": -0.34}, {"member": "In:Ga:Zn = 1:1:1, cooled at 10 K/ps", "note": "Over 64 of 64 sites, with a standard error of about 0.04. At 6 of those 64 sites it rests on a form that is shallow in r²SCAN, with a filled level over the conduction edge or within 0.3 eV of it, and half or more of such forms ionised in a larger cell.", "r²SCAN": 0.36, "HSE06": 0.16, "DD-PBE0": -0.23, "HISS": -0.13, "HSE06, relaxed": 0.13}, {"member": "In:Ga:Zn = 2:1:1, cooled at 10 K/ps", "note": "Over 32 of 32 sites, with a standard error of about 0.06. At 2 of those 32 sites it rests on a form that is shallow in r²SCAN, with a filled level over the conduction edge or within 0.3 eV of it, and half or more of such forms ionised in a larger cell.", "r²SCAN": 0.47, "HSE06": 0.29, "DD-PBE0": -0.06, "HISS": 0.0, "HSE06, relaxed": 0.26}, {"member": "In:Ga:Zn = 3:1:1, cooled at 10 K/ps", "note": "Over 28 of 32 sites, with a standard error of about 0.07. It leaves out the 2 at which r²SCAN traps nothing, which probably lowers it. At 1 of the film's sites the form at charge 0 lies over 1 eV above another trap that its search found, and such sites raise the mean. At 8 of those 28 sites it rests on a form that is shallow in r²SCAN, with a filled level over the conduction edge or within 0.3 eV of it, and half or more of such forms ionised in a larger cell.", "r²SCAN": 0.48, "HSE06": 0.3, "DD-PBE0": -0.03, "HISS": 0.01, "HSE06, relaxed": 0.27}, {"member": "In:Ga:Zn = 4:1:1, cooled at 10 K/ps", "note": "Over 22 of 28 sites, with a standard error of about 0.07. It leaves out the 5 at which r²SCAN traps nothing, which probably lowers it. At 1 of the film's sites the form at charge 0 lies over 1 eV above another trap that its search found, and such sites raise the mean. At 6 of those 22 sites it rests on a form that is shallow in r²SCAN, with a filled level over the conduction edge or within 0.3 eV of it, and half or more of such forms ionised in a larger cell.", "r²SCAN": 0.6, "HSE06": 0.43, "DD-PBE0": 0.11, "HISS": 0.13, "HSE06, relaxed": 0.37}, {"member": "In:Ga:Zn = 10:1:1, cooled at 30 K/ps", "note": "Over 23 of 28 sites, with a standard error of about 0.09. It leaves out the 3 at which r²SCAN traps nothing, and so is probably too deep for the film as a whole. At 10 of those 23 sites it rests on a form that is shallow in r²SCAN, with a filled level over the conduction edge or within 0.3 eV of it, and half or more of such forms ionised in a larger cell.", "r²SCAN": 0.76, "HSE06": 0.62, "DD-PBE0": 0.32, "HISS": 0.34, "HSE06, relaxed": 0.58}], "agreement": {"margin": 0.13, "all methods": {"on_each_member's_sign": {"agree": 1, "disagree": 1, "too_close_to_tell": 4}, "on_each_pair's_order": {"agree": 10, "disagree": 0, "too_close_to_tell": 5}}, "HSE06 against r²SCAN": {"on_each_member's_sign": {"agree": 5, "disagree": 0, "too_close_to_tell": 1}, "on_each_pair's_order": {"agree": 10, "disagree": 0, "too_close_to_tell": 5}, "mean_difference": -0.188, "mean_absolute_difference_as_percent_of_the_mean_size": 41.4, "mean_absolute_difference_in_changes_between_members_as_percent_of_their_mean_size": 14.3}, "DD-PBE0 against r²SCAN": {"on_each_member's_sign": {"agree": 1, "disagree": 1, "too_close_to_tell": 4}, "on_each_pair's_order": {"agree": 10, "disagree": 0, "too_close_to_tell": 5}, "mean_difference": -0.555, "mean_absolute_difference_as_percent_of_the_mean_size": 122.0, "mean_absolute_difference_in_changes_between_members_as_percent_of_their_mean_size": 40.8}, "HISS against r²SCAN": {"on_each_member's_sign": {"agree": 1, "disagree": 0, "too_close_to_tell": 5}, "on_each_pair's_order": {"agree": 10, "disagree": 0, "too_close_to_tell": 5}, "mean_difference": -0.482, "mean_absolute_difference_as_percent_of_the_mean_size": 105.9, "mean_absolute_difference_in_changes_between_members_as_percent_of_their_mean_size": 16.8}, "HSE06, relaxed against r²SCAN": {"on_each_member's_sign": {"agree": 4, "disagree": 0, "too_close_to_tell": 2}, "on_each_pair's_order": {"agree": 10, "disagree": 0, "too_close_to_tell": 5}, "mean_difference": -0.223, "mean_absolute_difference_as_percent_of_the_mean_size": 49.1, "mean_absolute_difference_in_changes_between_members_as_percent_of_their_mean_size": 12.0}}}, {"quantity": "the mean over sites of the level (+2/0) from the conduction edge once each charge has made the most downhill of its lowest few hops, if any, in eV", "methods_and_checks": ["Plane-wave PAW DFT, in periodic amorphous cells of about 72 metal atoms that a learned potential quenched and r²SCAN relaxed. r²SCAN found the structures, and the hybrids are single points there. DD-PBE0 has 1/ε∞ of exact exchange, and HISS is a double range-separated hybrid. \"HSE06, relaxed\" is no single point, but has each structure converged again in HSE06. At each charge DFT relaxed starting structures about the site, and for a full shell that stayed there a learned potential proposed more. The lowest form at the site was taken, which needn't be the lowest in the cell. Where hops were searched, it then settled, step by step, into any lower minimum that it reaches with its electrons kept, either over less than 0.2 eV or, if that minimum is no hop away, by a way no higher than its lowest hop. Values are for the settled form unless they say otherwise. A vacancy lies at that O site of the perfect film which is left over when all O are matched to those by the least movement, so it can move while trapped electrons stay on some of the same metals. An ionised one often settles at another site, and its main level then includes that move. Annealing, which wasn't done, would let an ionised one find lower sites and the glass close up further about it, and so raise its levels. A formation energy has the Fermi level at the conduction edge, counts O from ½O₂ and H from ½H₂ at rest, and has Kumagai and Oba's correction for a charge's images. A level (q/q′) is the Fermi level at which those charges tie. Levels are counted from the same method's conduction edge in the perfect cell, with its atoms at rest, so a negative one is in the gap and a positive one in the band. A site that has no such form, as one that traps nothing, has no value. Two sites of a cell that give the same values, as where they lead to one form, count once. The methods share their sites, so they can agree on a difference that is only the sites' scatter, and the margin is only about one standard error of a difference. From each method's conduction edge, 29 levels lay on average 0.57 eV higher in r²SCAN than in the RPA with G₀W₀'s edge, and 0.40 higher in HSE06 (19 and 14% of G₀W₀'s gap). DD-PBE0's and HISS's differed from the RPA's by 2 and 5% of it (root mean squares), though their gaps are 17% wider. In a larger sample r²SCAN's offset from the RPA was about 60% greater in Ga₂O₃ than in In-rich films, and HSE06's 35% (from seven and eight levels), so both probably understate a fall in levels with Ga. Shallow forms may ionise in a larger cell, and are commonest in films with little Ga. We found no measured thermodynamic level or formation energy of this defect in an amorphous film, so those and their trends with composition are unchecked. In crystalline ZnO, each method makes the vacancy deep, with no stable +1 charge, as is observed. Its filled level's depth there was 32% (1.0 eV) less than its absorption peak's energy in HSE06, which misses our bar of 0.8 eV, and 9 to 11% less in DD-PBE0 and HISS. With no bar set, 53 neutral vacancies' filled levels in amorphous InGaZnO₄ were compared with the mean optical depths of states in two sorts of transistor, which were put down to vacancies only by comparison with DFT. On average HSE06's were 17 and 31% too shallow, DD-PBE0's 36 and 13% too deep, and HISS's within 15%. HSE06's gap of amorphous InGaZnO₄ is 21% under measured ones, and DD-PBE0's and HISS's are 8 to 9% over."], "members": [{"member": "In:Ga:Zn = 0:1:1, cooled at 10 K/ps", "note": "Over 32 of 32 sites, with a standard error of about 0.07.", "r²SCAN": 0.11, "HSE06": -0.14, "DD-PBE0": -0.64, "HISS": -0.44, "HSE06, relaxed": -0.16}, {"member": "In:Ga:Zn = 1:1:1, cooled at 10 K/ps", "note": "Over 60 of 64 sites, with a standard error of about 0.04. At 4 of those 60 sites it rests on a form that is shallow in r²SCAN, with a filled level over the conduction edge or within 0.3 eV of it, and half or more of such forms ionised in a larger cell.", "r²SCAN": 0.47, "HSE06": 0.27, "DD-PBE0": -0.13, "HISS": -0.04, "HSE06, relaxed": 0.24}, {"member": "In:Ga:Zn = 2:1:1, cooled at 10 K/ps", "note": "Over 30 of 32 sites, with a standard error of about 0.05. At 2 of those 30 sites it rests on a form that is shallow in r²SCAN, with a filled level over the conduction edge or within 0.3 eV of it, and half or more of such forms ionised in a larger cell.", "r²SCAN": 0.6, "HSE06": 0.42, "DD-PBE0": 0.07, "HISS": 0.14, "HSE06, relaxed": 0.38}, {"member": "In:Ga:Zn = 3:1:1, cooled at 10 K/ps", "note": "Over 28 of 32 sites, with a standard error of about 0.06. It leaves out the 2 at which r²SCAN traps nothing, which probably lowers it. At 1 of the film's sites the form at charge 0 lies over 1 eV above another trap that its search found, and such sites raise the mean. At 8 of those 28 sites it rests on a form that is shallow in r²SCAN, with a filled level over the conduction edge or within 0.3 eV of it, and half or more of such forms ionised in a larger cell.", "r²SCAN": 0.67, "HSE06": 0.49, "DD-PBE0": 0.15, "HISS": 0.18, "HSE06, relaxed": 0.45}, {"member": "In:Ga:Zn = 4:1:1, cooled at 10 K/ps", "note": "Over 21 of 28 sites, with a standard error of about 0.06. It leaves out the 5 at which r²SCAN traps nothing, which probably lowers it. At 1 of the film's sites the form at charge 0 lies over 1 eV above another trap that its search found, and such sites raise the mean. At 5 of those 21 sites it rests on a form that is shallow in r²SCAN, with a filled level over the conduction edge or within 0.3 eV of it, and half or more of such forms ionised in a larger cell.", "r²SCAN": 0.83, "HSE06": 0.67, "DD-PBE0": 0.35, "HISS": 0.4, "HSE06, relaxed": 0.62}, {"member": "In:Ga:Zn = 10:1:1, cooled at 30 K/ps", "note": "Over 24 of 28 sites, with a standard error of about 0.07. It leaves out the 3 at which r²SCAN traps nothing, and so is probably too deep for the film as a whole. At 11 of those 24 sites it rests on a form that is shallow in r²SCAN, with a filled level over the conduction edge or within 0.3 eV of it, and half or more of such forms ionised in a larger cell.", "r²SCAN": 0.87, "HSE06": 0.74, "DD-PBE0": 0.44, "HISS": 0.47, "HSE06, relaxed": 0.7}], "agreement": {"margin": 0.1, "all methods": {"on_each_member's_sign": {"agree": 3, "disagree": 2, "too_close_to_tell": 1}, "on_each_pair's_order": {"agree": 13, "disagree": 0, "too_close_to_tell": 2}}, "HSE06 against r²SCAN": {"on_each_member's_sign": {"agree": 5, "disagree": 1}, "on_each_pair's_order": {"agree": 13, "disagree": 0, "too_close_to_tell": 2}, "mean_difference": -0.183, "mean_absolute_difference_as_percent_of_the_mean_size": 31.0, "mean_absolute_difference_in_changes_between_members_as_percent_of_their_mean_size": 14.5}, "DD-PBE0 against r²SCAN": {"on_each_member's_sign": {"agree": 3, "disagree": 2, "too_close_to_tell": 1}, "on_each_pair's_order": {"agree": 13, "disagree": 0, "too_close_to_tell": 2}, "mean_difference": -0.552, "mean_absolute_difference_as_percent_of_the_mean_size": 93.2, "mean_absolute_difference_in_changes_between_members_as_percent_of_their_mean_size": 39.8}, "HISS against r²SCAN": {"on_each_member's_sign": {"agree": 4, "disagree": 1, "too_close_to_tell": 1}, "on_each_pair's_order": {"agree": 13, "disagree": 0, "too_close_to_tell": 2}, "mean_difference": -0.473, "mean_absolute_difference_as_percent_of_the_mean_size": 80.0, "mean_absolute_difference_in_changes_between_members_as_percent_of_their_mean_size": 20.6}, "HSE06, relaxed against r²SCAN": {"on_each_member's_sign": {"agree": 5, "disagree": 1}, "on_each_pair's_order": {"agree": 13, "disagree": 0, "too_close_to_tell": 2}, "mean_difference": -0.22, "mean_absolute_difference_as_percent_of_the_mean_size": 37.2, "mean_absolute_difference_in_changes_between_members_as_percent_of_their_mean_size": 11.3}}}, {"quantity": "the mean over sites of the level (+2/0) from the conduction edge with both charges at the chosen site, before any settling elsewhere, in eV", "methods_and_checks": ["Plane-wave PAW DFT, in periodic amorphous cells of about 72 metal atoms that a learned potential quenched and r²SCAN relaxed. r²SCAN found the structures, and the hybrids are single points there. DD-PBE0 has 1/ε∞ of exact exchange, and HISS is a double range-separated hybrid. \"HSE06, relaxed\" is no single point, but has each structure converged again in HSE06. At each charge DFT relaxed starting structures about the site, and for a full shell that stayed there a learned potential proposed more. The lowest form at the site was taken, which needn't be the lowest in the cell. Where hops were searched, it then settled, step by step, into any lower minimum that it reaches with its electrons kept, either over less than 0.2 eV or, if that minimum is no hop away, by a way no higher than its lowest hop. Values are for the settled form unless they say otherwise. A vacancy lies at that O site of the perfect film which is left over when all O are matched to those by the least movement, so it can move while trapped electrons stay on some of the same metals. An ionised one often settles at another site, and its main level then includes that move. Annealing, which wasn't done, would let an ionised one find lower sites and the glass close up further about it, and so raise its levels. A formation energy has the Fermi level at the conduction edge, counts O from ½O₂ and H from ½H₂ at rest, and has Kumagai and Oba's correction for a charge's images. A level (q/q′) is the Fermi level at which those charges tie. Levels are counted from the same method's conduction edge in the perfect cell, with its atoms at rest, so a negative one is in the gap and a positive one in the band. A site that has no such form, as one that traps nothing, has no value. Two sites of a cell that give the same values, as where they lead to one form, count once. The methods share their sites, so they can agree on a difference that is only the sites' scatter, and the margin is only about one standard error of a difference. From each method's conduction edge, 29 levels lay on average 0.57 eV higher in r²SCAN than in the RPA with G₀W₀'s edge, and 0.40 higher in HSE06 (19 and 14% of G₀W₀'s gap). DD-PBE0's and HISS's differed from the RPA's by 2 and 5% of it (root mean squares), though their gaps are 17% wider. In a larger sample r²SCAN's offset from the RPA was about 60% greater in Ga₂O₃ than in In-rich films, and HSE06's 35% (from seven and eight levels), so both probably understate a fall in levels with Ga. Shallow forms may ionise in a larger cell, and are commonest in films with little Ga. We found no measured thermodynamic level or formation energy of this defect in an amorphous film, so those and their trends with composition are unchecked. In crystalline ZnO, each method makes the vacancy deep, with no stable +1 charge, as is observed. Its filled level's depth there was 32% (1.0 eV) less than its absorption peak's energy in HSE06, which misses our bar of 0.8 eV, and 9 to 11% less in DD-PBE0 and HISS. With no bar set, 53 neutral vacancies' filled levels in amorphous InGaZnO₄ were compared with the mean optical depths of states in two sorts of transistor, which were put down to vacancies only by comparison with DFT. On average HSE06's were 17 and 31% too shallow, DD-PBE0's 36 and 13% too deep, and HISS's within 15%. HSE06's gap of amorphous InGaZnO₄ is 21% under measured ones, and DD-PBE0's and HISS's are 8 to 9% over."], "members": [{"member": "In:Ga:Zn = 0:1:1, cooled at 10 K/ps", "note": "Over 31 of 32 sites, with a standard error of about 0.07.", "r²SCAN": -0.38, "HSE06": -0.65, "DD-PBE0": -1.16, "HISS": -0.97, "HSE06, relaxed": -0.66}, {"member": "In:Ga:Zn = 1:1:1, cooled at 10 K/ps", "note": "Over 61 of 64 sites, with a standard error of about 0.04. At 6 of those 61 sites it rests on a form that is shallow in r²SCAN, with a filled level over the conduction edge or within 0.3 eV of it, and half or more of such forms ionised in a larger cell.", "r²SCAN": 0.19, "HSE06": -0.01, "DD-PBE0": -0.4, "HISS": -0.31, "HSE06, relaxed": -0.04}, {"member": "In:Ga:Zn = 2:1:1, cooled at 10 K/ps", "note": "Over 30 of 32 sites, with a standard error of about 0.06. At 2 of those 30 sites it rests on a form that is shallow in r²SCAN, with a filled level over the conduction edge or within 0.3 eV of it, and half or more of such forms ionised in a larger cell.", "r²SCAN": 0.2, "HSE06": 0.01, "DD-PBE0": -0.35, "HISS": -0.32, "HSE06, relaxed": -0.03}, {"member": "In:Ga:Zn = 3:1:1, cooled at 10 K/ps", "note": "Over 24 of 32 sites, with a standard error of about 0.07. It leaves out the 2 at which r²SCAN traps nothing, which probably lowers it. At 1 of the film's sites the form at charge 0 lies over 1 eV above another trap that its search found, and such sites raise the mean. At 6 of those 24 sites it rests on a form that is shallow in r²SCAN, with a filled level over the conduction edge or within 0.3 eV of it, and half or more of such forms ionised in a larger cell.", "r²SCAN": 0.37, "HSE06": 0.2, "DD-PBE0": -0.13, "HISS": -0.1, "HSE06, relaxed": 0.16}, {"member": "In:Ga:Zn = 4:1:1, cooled at 10 K/ps", "note": "Over 21 of 28 sites, with a standard error of about 0.07. It leaves out the 5 at which r²SCAN traps nothing, which probably lowers it. At 1 of the film's sites the form at charge 0 lies over 1 eV above another trap that its search found, and such sites raise the mean. At 6 of those 21 sites it rests on a form that is shallow in r²SCAN, with a filled level over the conduction edge or within 0.3 eV of it, and half or more of such forms ionised in a larger cell.", "r²SCAN": 0.4, "HSE06": 0.23, "DD-PBE0": -0.09, "HISS": -0.07, "HSE06, relaxed": 0.18}, {"member": "In:Ga:Zn = 10:1:1, cooled at 30 K/ps", "note": "Over 21 of 28 sites, with a standard error of about 0.07. It leaves out the 3 at which r²SCAN traps nothing, and so is probably too deep for the film as a whole. At 8 of those 21 sites it rests on a form that is shallow in r²SCAN, with a filled level over the conduction edge or within 0.3 eV of it, and half or more of such forms ionised in a larger cell.", "r²SCAN": 0.42, "HSE06": 0.27, "DD-PBE0": -0.03, "HISS": -0.04, "HSE06, relaxed": 0.23}], "agreement": {"margin": 0.11, "all methods": {"on_each_member's_sign": {"agree": 1, "disagree": 3, "too_close_to_tell": 2}, "on_each_pair's_order": {"agree": 11, "disagree": 0, "too_close_to_tell": 4}}, "HSE06 against r²SCAN": {"on_each_member's_sign": {"agree": 4, "disagree": 0, "too_close_to_tell": 2}, "on_each_pair's_order": {"agree": 11, "disagree": 0, "too_close_to_tell": 4}, "mean_difference": -0.192, "mean_absolute_difference_as_percent_of_the_mean_size": 58.7, "mean_absolute_difference_in_changes_between_members_as_percent_of_their_mean_size": 14.8}, "DD-PBE0 against r²SCAN": {"on_each_member's_sign": {"agree": 1, "disagree": 3, "too_close_to_tell": 2}, "on_each_pair's_order": {"agree": 11, "disagree": 0, "too_close_to_tell": 4}, "mean_difference": -0.56, "mean_absolute_difference_as_percent_of_the_mean_size": 171.4, "mean_absolute_difference_in_changes_between_members_as_percent_of_their_mean_size": 41.7}, "HISS against r²SCAN": {"on_each_member's_sign": {"agree": 1, "disagree": 2, "too_close_to_tell": 3}, "on_each_pair's_order": {"agree": 11, "disagree": 0, "too_close_to_tell": 4}, "mean_difference": -0.502, "mean_absolute_difference_as_percent_of_the_mean_size": 153.6, "mean_absolute_difference_in_changes_between_members_as_percent_of_their_mean_size": 17.3}, "HSE06, relaxed against r²SCAN": {"on_each_member's_sign": {"agree": 4, "disagree": 0, "too_close_to_tell": 2}, "on_each_pair's_order": {"agree": 11, "disagree": 0, "too_close_to_tell": 4}, "mean_difference": -0.227, "mean_absolute_difference_as_percent_of_the_mean_size": 69.4, "mean_absolute_difference_in_changes_between_members_as_percent_of_their_mean_size": 10.8}}}, {"quantity": "the mean over sites of the formation energy at charge +2, in eV", "methods_and_checks": ["Plane-wave PAW DFT, in periodic amorphous cells of about 72 metal atoms that a learned potential quenched and r²SCAN relaxed. r²SCAN found the structures, and the hybrids are single points there. DD-PBE0 has 1/ε∞ of exact exchange, and HISS is a double range-separated hybrid. \"HSE06, relaxed\" is no single point, but has each structure converged again in HSE06. At each charge DFT relaxed starting structures about the site, and for a full shell that stayed there a learned potential proposed more. The lowest form at the site was taken, which needn't be the lowest in the cell. Where hops were searched, it then settled, step by step, into any lower minimum that it reaches with its electrons kept, either over less than 0.2 eV or, if that minimum is no hop away, by a way no higher than its lowest hop. Values are for the settled form unless they say otherwise. A vacancy lies at that O site of the perfect film which is left over when all O are matched to those by the least movement, so it can move while trapped electrons stay on some of the same metals. An ionised one often settles at another site, and its main level then includes that move. Annealing, which wasn't done, would let an ionised one find lower sites and the glass close up further about it, and so raise its levels. A formation energy has the Fermi level at the conduction edge, counts O from ½O₂ and H from ½H₂ at rest, and has Kumagai and Oba's correction for a charge's images. A level (q/q′) is the Fermi level at which those charges tie. Levels are counted from the same method's conduction edge in the perfect cell, with its atoms at rest, so a negative one is in the gap and a positive one in the band. A site that has no such form, as one that traps nothing, has no value. Two sites of a cell that give the same values, as where they lead to one form, count once. The methods share their sites, so they can agree on a difference that is only the sites' scatter, and the margin is only about one standard error of a difference. From each method's conduction edge, 29 levels lay on average 0.57 eV higher in r²SCAN than in the RPA with G₀W₀'s edge, and 0.40 higher in HSE06 (19 and 14% of G₀W₀'s gap). DD-PBE0's and HISS's differed from the RPA's by 2 and 5% of it (root mean squares), though their gaps are 17% wider. In a larger sample r²SCAN's offset from the RPA was about 60% greater in Ga₂O₃ than in In-rich films, and HSE06's 35% (from seven and eight levels), so both probably understate a fall in levels with Ga. Shallow forms may ionise in a larger cell, and are commonest in films with little Ga. We found no measured thermodynamic level or formation energy of this defect in an amorphous film, so those and their trends with composition are unchecked. In crystalline ZnO, each method makes the vacancy deep, with no stable +1 charge, as is observed. Its filled level's depth there was 32% (1.0 eV) less than its absorption peak's energy in HSE06, which misses our bar of 0.8 eV, and 9 to 11% less in DD-PBE0 and HISS. With no bar set, 53 neutral vacancies' filled levels in amorphous InGaZnO₄ were compared with the mean optical depths of states in two sorts of transistor, which were put down to vacancies only by comparison with DFT. On average HSE06's were 17 and 31% too shallow, DD-PBE0's 36 and 13% too deep, and HISS's within 15%. HSE06's gap of amorphous InGaZnO₄ is 21% under measured ones, and DD-PBE0's and HISS's are 8 to 9% over."], "members": [{"member": "In:Ga:Zn = 0:1:1, cooled at 10 K/ps", "note": "Over 32 of 32 sites, with a standard error of about 0.18.", "r²SCAN": 4.03, "HSE06": 4.42, "DD-PBE0": 5.54, "HISS": 5.46, "HSE06, relaxed": 4.45}, {"member": "In:Ga:Zn = 1:1:1, cooled at 10 K/ps", "note": "Over 64 of 64 sites, with a standard error of about 0.08.", "r²SCAN": 2.97, "HSE06": 3.18, "DD-PBE0": 4.03, "HISS": 4.21, "HSE06, relaxed": 3.24}, {"member": "In:Ga:Zn = 2:1:1, cooled at 10 K/ps", "note": "Over 31 of 32 sites, with a standard error of about 0.13.", "r²SCAN": 2.69, "HSE06": 2.86, "DD-PBE0": 3.63, "HISS": 3.92, "HSE06, relaxed": 2.94}, {"member": "In:Ga:Zn = 3:1:1, cooled at 10 K/ps", "note": "Over 31 of 32 sites, with a standard error of about 0.13.", "r²SCAN": 2.48, "HSE06": 2.6, "DD-PBE0": 3.3, "HISS": 3.63, "HSE06, relaxed": 2.66}, {"member": "In:Ga:Zn = 4:1:1, cooled at 10 K/ps", "note": "Over 28 of 28 sites, with a standard error of about 0.11.", "r²SCAN": 2.39, "HSE06": 2.53, "DD-PBE0": 3.21, "HISS": 3.59, "HSE06, relaxed": 2.61}, {"member": "In:Ga:Zn = 10:1:1, cooled at 30 K/ps", "note": "Over 26 of 28 sites, with a standard error of about 0.13.", "r²SCAN": 1.96, "HSE06": 2.01, "DD-PBE0": 2.63, "HISS": 3.02, "HSE06, relaxed": 2.1}], "agreement": {"margin": 0.25, "all methods": {"on_each_member's_sign": {"agree": 6, "disagree": 0}, "on_each_pair's_order": {"agree": 13, "disagree": 0, "too_close_to_tell": 2}}, "HSE06 against r²SCAN": {"on_each_member's_sign": {"agree": 6, "disagree": 0}, "on_each_pair's_order": {"agree": 13, "disagree": 0, "too_close_to_tell": 2}, "mean_difference": 0.18, "mean_absolute_difference_as_percent_of_the_mean_size": 6.5, "mean_absolute_difference_in_changes_between_members_as_percent_of_their_mean_size": 16.3}, "DD-PBE0 against r²SCAN": {"on_each_member's_sign": {"agree": 6, "disagree": 0}, "on_each_pair's_order": {"agree": 13, "disagree": 0, "too_close_to_tell": 2}, "mean_difference": 0.97, "mean_absolute_difference_as_percent_of_the_mean_size": 35.2, "mean_absolute_difference_in_changes_between_members_as_percent_of_their_mean_size": 41.0}, "HISS against r²SCAN": {"on_each_member's_sign": {"agree": 6, "disagree": 0}, "on_each_pair's_order": {"agree": 13, "disagree": 0, "too_close_to_tell": 2}, "mean_difference": 1.22, "mean_absolute_difference_as_percent_of_the_mean_size": 44.2, "mean_absolute_difference_in_changes_between_members_as_percent_of_their_mean_size": 17.5}, "HSE06, relaxed against r²SCAN": {"on_each_member's_sign": {"agree": 6, "disagree": 0}, "on_each_pair's_order": {"agree": 13, "disagree": 0, "too_close_to_tell": 2}, "mean_difference": 0.247, "mean_absolute_difference_as_percent_of_the_mean_size": 9.0, "mean_absolute_difference_in_changes_between_members_as_percent_of_their_mean_size": 13.8}}}, {"quantity": "the mean over sites of the formation energy at charge 0, in eV", "methods_and_checks": ["Plane-wave PAW DFT, in periodic amorphous cells of about 72 metal atoms that a learned potential quenched and r²SCAN relaxed. r²SCAN found the structures, and the hybrids are single points there. DD-PBE0 has 1/ε∞ of exact exchange, and HISS is a double range-separated hybrid. \"HSE06, relaxed\" is no single point, but has each structure converged again in HSE06. At each charge DFT relaxed starting structures about the site, and for a full shell that stayed there a learned potential proposed more. The lowest form at the site was taken, which needn't be the lowest in the cell. Where hops were searched, it then settled, step by step, into any lower minimum that it reaches with its electrons kept, either over less than 0.2 eV or, if that minimum is no hop away, by a way no higher than its lowest hop. Values are for the settled form unless they say otherwise. A vacancy lies at that O site of the perfect film which is left over when all O are matched to those by the least movement, so it can move while trapped electrons stay on some of the same metals. An ionised one often settles at another site, and its main level then includes that move. Annealing, which wasn't done, would let an ionised one find lower sites and the glass close up further about it, and so raise its levels. A formation energy has the Fermi level at the conduction edge, counts O from ½O₂ and H from ½H₂ at rest, and has Kumagai and Oba's correction for a charge's images. A level (q/q′) is the Fermi level at which those charges tie. Levels are counted from the same method's conduction edge in the perfect cell, with its atoms at rest, so a negative one is in the gap and a positive one in the band. A site that has no such form, as one that traps nothing, has no value. Two sites of a cell that give the same values, as where they lead to one form, count once. The methods share their sites, so they can agree on a difference that is only the sites' scatter, and the margin is only about one standard error of a difference. From each method's conduction edge, 29 levels lay on average 0.57 eV higher in r²SCAN than in the RPA with G₀W₀'s edge, and 0.40 higher in HSE06 (19 and 14% of G₀W₀'s gap). DD-PBE0's and HISS's differed from the RPA's by 2 and 5% of it (root mean squares), though their gaps are 17% wider. In a larger sample r²SCAN's offset from the RPA was about 60% greater in Ga₂O₃ than in In-rich films, and HSE06's 35% (from seven and eight levels), so both probably understate a fall in levels with Ga. Shallow forms may ionise in a larger cell, and are commonest in films with little Ga. We found no measured thermodynamic level or formation energy of this defect in an amorphous film, so those and their trends with composition are unchecked. In crystalline ZnO, each method makes the vacancy deep, with no stable +1 charge, as is observed. Its filled level's depth there was 32% (1.0 eV) less than its absorption peak's energy in HSE06, which misses our bar of 0.8 eV, and 9 to 11% less in DD-PBE0 and HISS. With no bar set, 53 neutral vacancies' filled levels in amorphous InGaZnO₄ were compared with the mean optical depths of states in two sorts of transistor, which were put down to vacancies only by comparison with DFT. On average HSE06's were 17 and 31% too shallow, DD-PBE0's 36 and 13% too deep, and HISS's within 15%. HSE06's gap of amorphous InGaZnO₄ is 21% under measured ones, and DD-PBE0's and HISS's are 8 to 9% over."], "members": [{"member": "In:Ga:Zn = 0:1:1, cooled at 10 K/ps", "note": "Over 32 of 32 sites, with a standard error of about 0.06.", "r²SCAN": 3.92, "HSE06": 3.77, "DD-PBE0": 3.89, "HISS": 4.2, "HSE06, relaxed": 3.77}, {"member": "In:Ga:Zn = 1:1:1, cooled at 10 K/ps", "note": "Over 64 of 64 sites, with a standard error of about 0.06. At 6 of those 64 sites it rests on a form that is shallow in r²SCAN, with a filled level over the conduction edge or within 0.3 eV of it, and half or more of such forms ionised in a larger cell.", "r²SCAN": 3.7, "HSE06": 3.5, "DD-PBE0": 3.57, "HISS": 3.94, "HSE06, relaxed": 3.5}, {"member": "In:Ga:Zn = 2:1:1, cooled at 10 K/ps", "note": "Over 32 of 32 sites, with a standard error of about 0.07. At 2 of those 32 sites it rests on a form that is shallow in r²SCAN, with a filled level over the conduction edge or within 0.3 eV of it, and half or more of such forms ionised in a larger cell.", "r²SCAN": 3.62, "HSE06": 3.44, "DD-PBE0": 3.49, "HISS": 3.9, "HSE06, relaxed": 3.44}, {"member": "In:Ga:Zn = 3:1:1, cooled at 10 K/ps", "note": "Over 29 of 32 sites, with a standard error of about 0.08. At 1 of the film's sites the form at charge 0 lies over 1 eV above another trap that its search found, and such sites raise the mean. At 9 of those 29 sites it rests on a form that is shallow in r²SCAN, with a filled level over the conduction edge or within 0.3 eV of it, and half or more of such forms ionised in a larger cell.", "r²SCAN": 3.52, "HSE06": 3.3, "DD-PBE0": 3.34, "HISS": 3.75, "HSE06, relaxed": 3.28}, {"member": "In:Ga:Zn = 4:1:1, cooled at 10 K/ps", "note": "Over 22 of 28 sites, with a standard error of about 0.06. At 1 of the film's sites the form at charge 0 lies over 1 eV above another trap that its search found, and such sites raise the mean. At 6 of those 22 sites it rests on a form that is shallow in r²SCAN, with a filled level over the conduction edge or within 0.3 eV of it, and half or more of such forms ionised in a larger cell.", "r²SCAN": 3.65, "HSE06": 3.44, "DD-PBE0": 3.48, "HISS": 3.92, "HSE06, relaxed": 3.43}, {"member": "In:Ga:Zn = 10:1:1, cooled at 30 K/ps", "note": "Over 24 of 28 sites, with a standard error of about 0.08. At 11 of those 24 sites it rests on a form that is shallow in r²SCAN, with a filled level over the conduction edge or within 0.3 eV of it, and half or more of such forms ionised in a larger cell.", "r²SCAN": 3.41, "HSE06": 3.2, "DD-PBE0": 3.22, "HISS": 3.66, "HSE06, relaxed": 3.19}], "agreement": {"margin": 0.12, "all methods": {"on_each_member's_sign": {"agree": 6, "disagree": 0}, "on_each_pair's_order": {"agree": 10, "disagree": 0, "too_close_to_tell": 5}}, "HSE06 against r²SCAN": {"on_each_member's_sign": {"agree": 6, "disagree": 0}, "on_each_pair's_order": {"agree": 10, "disagree": 0, "too_close_to_tell": 5}, "mean_difference": -0.195, "mean_absolute_difference_as_percent_of_the_mean_size": 5.4, "mean_absolute_difference_in_changes_between_members_as_percent_of_their_mean_size": 14.4}, "DD-PBE0 against r²SCAN": {"on_each_member's_sign": {"agree": 6, "disagree": 0}, "on_each_pair's_order": {"agree": 10, "disagree": 0, "too_close_to_tell": 5}, "mean_difference": -0.138, "mean_absolute_difference_as_percent_of_the_mean_size": 3.8, "mean_absolute_difference_in_changes_between_members_as_percent_of_their_mean_size": 31.7}, "HISS against r²SCAN": {"on_each_member's_sign": {"agree": 6, "disagree": 0}, "on_each_pair's_order": {"agree": 10, "disagree": 0, "too_close_to_tell": 5}, "mean_difference": 0.258, "mean_absolute_difference_as_percent_of_the_mean_size": 7.1, "mean_absolute_difference_in_changes_between_members_as_percent_of_their_mean_size": 12.5}, "HSE06, relaxed against r²SCAN": {"on_each_member's_sign": {"agree": 6, "disagree": 0}, "on_each_pair's_order": {"agree": 10, "disagree": 0, "too_close_to_tell": 5}, "mean_difference": -0.202, "mean_absolute_difference_as_percent_of_the_mean_size": 5.5, "mean_absolute_difference_in_changes_between_members_as_percent_of_their_mean_size": 18.9}}}, {"quantity": "the mean over sites of the trapped electrons' Kohn–Sham level, where it's the highest filled one, at charge 0, from the conduction edge, in eV", "methods_and_checks": ["Plane-wave PAW DFT, in periodic amorphous cells of about 72 metal atoms that a learned potential quenched and r²SCAN relaxed. r²SCAN found the structures, and the hybrids are single points there. DD-PBE0 has 1/ε∞ of exact exchange, and HISS is a double range-separated hybrid. \"HSE06, relaxed\" is no single point, but has each structure converged again in HSE06. At each charge DFT relaxed starting structures about the site, and for a full shell that stayed there a learned potential proposed more. The lowest form at the site was taken, which needn't be the lowest in the cell. Where hops were searched, it then settled, step by step, into any lower minimum that it reaches with its electrons kept, either over less than 0.2 eV or, if that minimum is no hop away, by a way no higher than its lowest hop. Values are for the settled form unless they say otherwise. A vacancy lies at that O site of the perfect film which is left over when all O are matched to those by the least movement, so it can move while trapped electrons stay on some of the same metals. An ionised one often settles at another site, and its main level then includes that move. Annealing, which wasn't done, would let an ionised one find lower sites and the glass close up further about it, and so raise its levels. A formation energy has the Fermi level at the conduction edge, counts O from ½O₂ and H from ½H₂ at rest, and has Kumagai and Oba's correction for a charge's images. A level (q/q′) is the Fermi level at which those charges tie. Levels are counted from the same method's conduction edge in the perfect cell, with its atoms at rest, so a negative one is in the gap and a positive one in the band. A site that has no such form, as one that traps nothing, has no value. Two sites of a cell that give the same values, as where they lead to one form, count once. The methods share their sites, so they can agree on a difference that is only the sites' scatter, and the margin is only about one standard error of a difference. From each method's conduction edge, 29 levels lay on average 0.57 eV higher in r²SCAN than in the RPA with G₀W₀'s edge, and 0.40 higher in HSE06 (19 and 14% of G₀W₀'s gap). DD-PBE0's and HISS's differed from the RPA's by 2 and 5% of it (root mean squares), though their gaps are 17% wider. In a larger sample r²SCAN's offset from the RPA was about 60% greater in Ga₂O₃ than in In-rich films, and HSE06's 35% (from seven and eight levels), so both probably understate a fall in levels with Ga. Shallow forms may ionise in a larger cell, and are commonest in films with little Ga. We found no measured thermodynamic level or formation energy of this defect in an amorphous film, so those and their trends with composition are unchecked. In crystalline ZnO, each method makes the vacancy deep, with no stable +1 charge, as is observed. Its filled level's depth there was 32% (1.0 eV) less than its absorption peak's energy in HSE06, which misses our bar of 0.8 eV, and 9 to 11% less in DD-PBE0 and HISS. With no bar set, 53 neutral vacancies' filled levels in amorphous InGaZnO₄ were compared with the mean optical depths of states in two sorts of transistor, which were put down to vacancies only by comparison with DFT. On average HSE06's were 17 and 31% too shallow, DD-PBE0's 36 and 13% too deep, and HISS's within 15%. HSE06's gap of amorphous InGaZnO₄ is 21% under measured ones, and DD-PBE0's and HISS's are 8 to 9% over."], "members": [{"member": "In:Ga:Zn = 0:1:1, cooled at 10 K/ps", "note": "Over 26 of 32 sites, with a standard error of about 0.07. It leaves out any site whose level is buried in the valence band in one of these methods, and so may be too shallow.", "r²SCAN": -1.39, "HSE06": -2.17, "DD-PBE0": -3.29, "HISS": -2.79, "HSE06, relaxed": -2.15}, {"member": "In:Ga:Zn = 1:1:1, cooled at 10 K/ps", "note": "Over 62 of 64 sites, with a standard error of about 0.05. It leaves out any site whose level is buried in the valence band in one of these methods, and so may be too shallow. At 6 of those 62 sites it rests on a form that is shallow in r²SCAN, with a filled level over the conduction edge or within 0.3 eV of it, and half or more of such forms ionised in a larger cell.", "r²SCAN": -0.68, "HSE06": -1.27, "DD-PBE0": -2.11, "HISS": -1.77, "HSE06, relaxed": -1.36}, {"member": "In:Ga:Zn = 2:1:1, cooled at 10 K/ps", "note": "Over 31 of 32 sites, with a standard error of about 0.06. It leaves out any site whose level is buried in the valence band in one of these methods, and so may be too shallow. At 2 of those 31 sites it rests on a form that is shallow in r²SCAN, with a filled level over the conduction edge or within 0.3 eV of it, and half or more of such forms ionised in a larger cell.", "r²SCAN": -0.69, "HSE06": -1.27, "DD-PBE0": -2.05, "HISS": -1.8, "HSE06, relaxed": -1.35}, {"member": "In:Ga:Zn = 3:1:1, cooled at 10 K/ps", "note": "Over 29 of 32 sites, with a standard error of about 0.07. It leaves out any site whose level is buried in the valence band in one of these methods, and so may be too shallow. At 9 of those 29 sites it rests on a form that is shallow in r²SCAN, with a filled level over the conduction edge or within 0.3 eV of it, and half or more of such forms ionised in a larger cell.", "r²SCAN": -0.5, "HSE06": -1.03, "DD-PBE0": -1.74, "HISS": -1.5, "HSE06, relaxed": -1.15}, {"member": "In:Ga:Zn = 4:1:1, cooled at 10 K/ps", "note": "Over 22 of 28 sites, with a standard error of about 0.08. It leaves out any site whose level is buried in the valence band in one of these methods, and so may be too shallow. At 6 of those 22 sites it rests on a form that is shallow in r²SCAN, with a filled level over the conduction edge or within 0.3 eV of it, and half or more of such forms ionised in a larger cell.", "r²SCAN": -0.47, "HSE06": -0.98, "DD-PBE0": -1.67, "HISS": -1.45, "HSE06, relaxed": -1.12}, {"member": "In:Ga:Zn = 10:1:1, cooled at 30 K/ps", "note": "Over 24 of 28 sites, with a standard error of about 0.09. It leaves out any site whose level is buried in the valence band in one of these methods, and so may be too shallow. At 11 of those 24 sites it rests on a form that is shallow in r²SCAN, with a filled level over the conduction edge or within 0.3 eV of it, and half or more of such forms ionised in a larger cell.", "r²SCAN": -0.39, "HSE06": -0.86, "DD-PBE0": -1.49, "HISS": -1.31, "HSE06, relaxed": -1.01}], "agreement": {"margin": 0.12, "all methods": {"on_each_member's_sign": {"agree": 6, "disagree": 0}, "on_each_pair's_order": {"agree": 11, "disagree": 0, "too_close_to_tell": 4}}, "HSE06 against r²SCAN": {"on_each_member's_sign": {"agree": 6, "disagree": 0}, "on_each_pair's_order": {"agree": 11, "disagree": 0, "too_close_to_tell": 4}, "mean_difference": -0.577, "mean_absolute_difference_as_percent_of_the_mean_size": 84.0, "mean_absolute_difference_in_changes_between_members_as_percent_of_their_mean_size": 31.5}, "DD-PBE0 against r²SCAN": {"on_each_member's_sign": {"agree": 6, "disagree": 0}, "on_each_pair's_order": {"agree": 11, "disagree": 0, "too_close_to_tell": 4}, "mean_difference": -1.37, "mean_absolute_difference_as_percent_of_the_mean_size": 199.8, "mean_absolute_difference_in_changes_between_members_as_percent_of_their_mean_size": 82.4}, "HISS against r²SCAN": {"on_each_member's_sign": {"agree": 6, "disagree": 0}, "on_each_pair's_order": {"agree": 11, "disagree": 0, "too_close_to_tell": 4}, "mean_difference": -1.08, "mean_absolute_difference_as_percent_of_the_mean_size": 157.8, "mean_absolute_difference_in_changes_between_members_as_percent_of_their_mean_size": 49.3}, "HSE06, relaxed against r²SCAN": {"on_each_member's_sign": {"agree": 6, "disagree": 0}, "on_each_pair's_order": {"agree": 11, "disagree": 0, "too_close_to_tell": 4}, "mean_difference": -0.67, "mean_absolute_difference_as_percent_of_the_mean_size": 97.6, "mean_absolute_difference_in_changes_between_members_as_percent_of_their_mean_size": 13.7}}}, {"quantity": "the mean over sites of the barrier of the lowest hop found at charge +2 (the vacancy moves), in eV", "methods_and_checks": ["Plane-wave PAW DFT, in periodic amorphous cells of about 72 metal atoms that a learned potential quenched and r²SCAN relaxed. r²SCAN found the structures, and the hybrids are single points there. DD-PBE0 has 1/ε∞ of exact exchange, and HISS is a double range-separated hybrid. \"HSE06, relaxed\" is no single point, but has each structure converged again in HSE06. At each charge DFT relaxed starting structures about the site, and for a full shell that stayed there a learned potential proposed more. The lowest form at the site was taken, which needn't be the lowest in the cell. Where hops were searched, it then settled, step by step, into any lower minimum that it reaches with its electrons kept, either over less than 0.2 eV or, if that minimum is no hop away, by a way no higher than its lowest hop. Values are for the settled form unless they say otherwise. A vacancy lies at that O site of the perfect film which is left over when all O are matched to those by the least movement, so it can move while trapped electrons stay on some of the same metals. An ionised one often settles at another site, and its main level then includes that move. Annealing, which wasn't done, would let an ionised one find lower sites and the glass close up further about it, and so raise its levels. A hop moves an O or H by over 1.5 Å to another site, or changes what an H is bonded to. It keeps any trapped electrons at every minimum and saddle on its way, and in r²SCAN has a barrier back of at least 0.15 eV. Its barrier is r²SCAN's highest saddle over the start, with no zero-point energy or correction for images. Where it has several, those within 0.1 eV of that one were tested too, and some lower ones, as where its prefactor is large. Its rate adds the waiting time over any of them that lengthens the wait by a quarter or more in some method. An untested one may still be the slowest. A rate is along that one way, and counts no time in any minimum but the start. A hop's end may fall further. A single hop may be undone, so these aren't the activation energies of diffusion. A hop is a site's lowest of its sort in r²SCAN, even where the defect would sooner ionise. A site has no value where none of that sort was converged, and may have none where its search suggests a lower one, so those that have one needn't be typical. Nor has it one in a method in which the hop is shallow, with a filled level at its start or a counted saddle over the conduction edge or within 0.3 eV of it. Two sites of a cell that give the same values, as where they lead to one form, count once. The methods share their sites, so they can agree on a difference that is only the sites' scatter, and the margin is only about one standard error of a difference. Against the RPA at the same structures, 36 barriers of defects with H were on average 12% lower in r²SCAN, and 7 to 8% in HSE06 and DD-PBE0, while HISS's scattered by 12%. For 24 of bare vacancies, the root mean square difference was 5% in HSE06 and DD-PBE0, 10% in r²SCAN and 14% in HISS. Converged again in cells eight times as large, in r²SCAN at the lower cutoff, 61 barriers moved by 0.10 eV (root mean square; 12% of their mean), and most where the defect rearranges the film widely. Nine more had saddles whose filled level lay over r²SCAN's conduction edge or within 0.3 eV of it, and at least four of those ionised. Even with their electrons kept at the defect, the nine fell by 25% on average (17% in HSE06 at those structures), and two by over 75%. We found no measured barrier or rate that is known to be this defect's, so these values are unchecked. Models of films' anneals and transistors' drift that were built on like calculations have missed their tests against measurements."], "members": [{"member": "In:Ga:Zn = 0:1:1, cooled at 10 K/ps", "note": "Over 32 of 32 sites, with a standard error of about 0.08.", "r²SCAN": 0.77, "HSE06": 0.79, "DD-PBE0": 0.81, "HISS": 0.85, "HSE06, relaxed": 0.79}, {"member": "In:Ga:Zn = 1:1:1, cooled at 10 K/ps", "note": "Over 58 of 64 sites, with a standard error of about 0.04.", "r²SCAN": 0.58, "HSE06": 0.61, "DD-PBE0": 0.63, "HISS": 0.67, "HSE06, relaxed": 0.61}, {"member": "In:Ga:Zn = 2:1:1, cooled at 10 K/ps", "note": "Over 28 of 32 sites, with a standard error of about 0.05.", "r²SCAN": 0.57, "HSE06": 0.58, "DD-PBE0": 0.59, "HISS": 0.63, "HSE06, relaxed": 0.58}, {"member": "In:Ga:Zn = 3:1:1, cooled at 10 K/ps", "note": "Over 30 of 32 sites, with a standard error of about 0.05.", "r²SCAN": 0.53, "HSE06": 0.56, "DD-PBE0": 0.56, "HISS": 0.61, "HSE06, relaxed": 0.56}, {"member": "In:Ga:Zn = 4:1:1, cooled at 10 K/ps", "note": "Over 25 of 28 sites, with a standard error of about 0.04.", "r²SCAN": 0.49, "HSE06": 0.52, "DD-PBE0": 0.52, "HISS": 0.56, "HSE06, relaxed": 0.52}, {"member": "In:Ga:Zn = 10:1:1, cooled at 30 K/ps", "note": "Over 24 of 28 sites, with a standard error of about 0.06.", "r²SCAN": 0.47, "HSE06": 0.51, "DD-PBE0": 0.51, "HISS": 0.57, "HSE06, relaxed": 0.51}], "agreement": {"margin": 0.11, "all methods": {"on_each_member's_sign": {"agree": 6, "disagree": 0}, "on_each_pair's_order": {"agree": 5, "disagree": 0, "too_close_to_tell": 10}}, "HSE06 against r²SCAN": {"on_each_member's_sign": {"agree": 6, "disagree": 0}, "on_each_pair's_order": {"agree": 5, "disagree": 0, "too_close_to_tell": 10}, "mean_difference": 0.0267, "mean_absolute_difference_as_percent_of_the_mean_size": 4.7, "mean_absolute_difference_in_changes_between_members_as_percent_of_their_mean_size": 9.9}, "DD-PBE0 against r²SCAN": {"on_each_member's_sign": {"agree": 6, "disagree": 0}, "on_each_pair's_order": {"agree": 5, "disagree": 0, "too_close_to_tell": 10}, "mean_difference": 0.035, "mean_absolute_difference_as_percent_of_the_mean_size": 6.2, "mean_absolute_difference_in_changes_between_members_as_percent_of_their_mean_size": 10.5}, "HISS against r²SCAN": {"on_each_member's_sign": {"agree": 6, "disagree": 0}, "on_each_pair's_order": {"agree": 5, "disagree": 0, "too_close_to_tell": 10}, "mean_difference": 0.08, "mean_absolute_difference_as_percent_of_the_mean_size": 14.1, "mean_absolute_difference_in_changes_between_members_as_percent_of_their_mean_size": 14.4}, "HSE06, relaxed against r²SCAN": {"on_each_member's_sign": {"agree": 6, "disagree": 0}, "on_each_pair's_order": {"agree": 5, "disagree": 0, "too_close_to_tell": 10}, "mean_difference": 0.0267, "mean_absolute_difference_as_percent_of_the_mean_size": 4.7, "mean_absolute_difference_in_changes_between_members_as_percent_of_their_mean_size": 9.9}}}, {"quantity": "the mean over sites of log10 of the rate per second of the lowest hop found at charge +2 (the vacancy moves), at 400 °C", "methods_and_checks": ["Plane-wave PAW DFT, in periodic amorphous cells of about 72 metal atoms that a learned potential quenched and r²SCAN relaxed. r²SCAN found the structures, and the hybrids are single points there. DD-PBE0 has 1/ε∞ of exact exchange, and HISS is a double range-separated hybrid. \"HSE06, relaxed\" is no single point, but has each structure converged again in HSE06. At each charge DFT relaxed starting structures about the site, and for a full shell that stayed there a learned potential proposed more. The lowest form at the site was taken, which needn't be the lowest in the cell. Where hops were searched, it then settled, step by step, into any lower minimum that it reaches with its electrons kept, either over less than 0.2 eV or, if that minimum is no hop away, by a way no higher than its lowest hop. Values are for the settled form unless they say otherwise. A vacancy lies at that O site of the perfect film which is left over when all O are matched to those by the least movement, so it can move while trapped electrons stay on some of the same metals. An ionised one often settles at another site, and its main level then includes that move. Annealing, which wasn't done, would let an ionised one find lower sites and the glass close up further about it, and so raise its levels. A hop moves an O or H by over 1.5 Å to another site, or changes what an H is bonded to. It keeps any trapped electrons at every minimum and saddle on its way, and in r²SCAN has a barrier back of at least 0.15 eV. Its barrier is r²SCAN's highest saddle over the start, with no zero-point energy or correction for images. Where it has several, those within 0.1 eV of that one were tested too, and some lower ones, as where its prefactor is large. Its rate adds the waiting time over any of them that lengthens the wait by a quarter or more in some method. An untested one may still be the slowest. A rate is along that one way, and counts no time in any minimum but the start. A hop's end may fall further. A single hop may be undone, so these aren't the activation energies of diffusion. A hop is a site's lowest of its sort in r²SCAN, even where the defect would sooner ionise. A site has no value where none of that sort was converged, and may have none where its search suggests a lower one, so those that have one needn't be typical. Nor has it one in a method in which the hop is shallow, with a filled level at its start or a counted saddle over the conduction edge or within 0.3 eV of it. Rates are from harmonic transition-state theory with quantum modes and no thermal expansion, times Skodje and Truhlar's tunnelling factor for a parabolic barrier. A prefactor is one saddle's rate divided by exp(−barrier/kT), so it includes the zero-point energy, which the barrier leaves out. Every method's rate has r²SCAN's prefactor, in which any other mode within 15 cm⁻¹ of zero counts as 15. Two sites of a cell that give the same values, as where they lead to one form, count once. The methods share their sites, so they can agree on a difference that is only the sites' scatter, and the margin is only about one standard error of a difference. Against the RPA at the same structures, 36 barriers of defects with H were on average 12% lower in r²SCAN, and 7 to 8% in HSE06 and DD-PBE0, while HISS's scattered by 12%. For 24 of bare vacancies, the root mean square difference was 5% in HSE06 and DD-PBE0, 10% in r²SCAN and 14% in HISS. Converged again in cells eight times as large, in r²SCAN at the lower cutoff, 61 barriers moved by 0.10 eV (root mean square; 12% of their mean), and most where the defect rearranges the film widely. Nine more had saddles whose filled level lay over r²SCAN's conduction edge or within 0.3 eV of it, and at least four of those ionised. Even with their electrons kept at the defect, the nine fell by 25% on average (17% in HSE06 at those structures), and two by over 75%. We found no measured barrier or rate that is known to be this defect's, so these values are unchecked. Models of films' anneals and transistors' drift that were built on like calculations have missed their tests against measurements."], "members": [{"member": "In:Ga:Zn = 0:1:1, cooled at 10 K/ps", "note": "Over 32 of 32 sites, with a standard error of about 0.53. At 1 of the 32 sites the hop is too fast for the theory in some method, and the mean takes its formula's rate all the same, up to kT/h.", "r²SCAN": 7.1, "HSE06": 7.0, "DD-PBE0": 6.8, "HISS": 6.5, "HSE06, relaxed": 7.0}, {"member": "In:Ga:Zn = 1:1:1, cooled at 10 K/ps", "note": "Over 58 of 64 sites, with a standard error of about 0.24. At 1 of the 64 sites the hop is too fast for the theory in some method, and the mean takes its formula's rate all the same, up to kT/h.", "r²SCAN": 8.7, "HSE06": 8.5, "DD-PBE0": 8.4, "HISS": 8.0, "HSE06, relaxed": 8.5}, {"member": "In:Ga:Zn = 2:1:1, cooled at 10 K/ps", "note": "Over 28 of 32 sites, with a standard error of about 0.39. At 1 of the 32 sites the hop is too fast for the theory in some method, and the mean takes its formula's rate all the same, up to kT/h.", "r²SCAN": 8.7, "HSE06": 8.6, "DD-PBE0": 8.5, "HISS": 8.2, "HSE06, relaxed": 8.6}, {"member": "In:Ga:Zn = 3:1:1, cooled at 10 K/ps", "note": "Over 30 of 32 sites, with a standard error of about 0.34. At 2 of the 32 sites the hop is too fast for the theory in some method, and the mean takes its formula's rate all the same, up to kT/h.", "r²SCAN": 9.1, "HSE06": 8.9, "DD-PBE0": 8.8, "HISS": 8.5, "HSE06, relaxed": 8.9}, {"member": "In:Ga:Zn = 4:1:1, cooled at 10 K/ps", "note": "Over 25 of 28 sites, with a standard error of about 0.30.", "r²SCAN": 9.2, "HSE06": 8.9, "DD-PBE0": 8.9, "HISS": 8.6, "HSE06, relaxed": 9.0}, {"member": "In:Ga:Zn = 10:1:1, cooled at 30 K/ps", "note": "Over 23 of 28 sites, with a standard error of about 0.44.", "r²SCAN": 9.4, "HSE06": 9.1, "DD-PBE0": 9.1, "HISS": 8.5, "HSE06, relaxed": 9.1}], "agreement": {"margin": 0.74, "all methods": {"on_each_member's_sign": {"agree": 6, "disagree": 0}, "on_each_pair's_order": {"agree": 5, "disagree": 0, "too_close_to_tell": 10}}, "HSE06 against r²SCAN": {"on_each_member's_sign": {"agree": 6, "disagree": 0}, "on_each_pair's_order": {"agree": 5, "disagree": 0, "too_close_to_tell": 10}, "mean_difference": -0.2, "mean_absolute_difference_as_percent_of_the_mean_size": 2.3, "mean_absolute_difference_in_changes_between_members_as_percent_of_their_mean_size": 11.9}, "DD-PBE0 against r²SCAN": {"on_each_member's_sign": {"agree": 6, "disagree": 0}, "on_each_pair's_order": {"agree": 5, "disagree": 0, "too_close_to_tell": 10}, "mean_difference": -0.283, "mean_absolute_difference_as_percent_of_the_mean_size": 3.3, "mean_absolute_difference_in_changes_between_members_as_percent_of_their_mean_size": 3.7}, "HISS against r²SCAN": {"on_each_member's_sign": {"agree": 6, "disagree": 0}, "on_each_pair's_order": {"agree": 5, "disagree": 0, "too_close_to_tell": 10}, "mean_difference": -0.65, "mean_absolute_difference_as_percent_of_the_mean_size": 7.5, "mean_absolute_difference_in_changes_between_members_as_percent_of_their_mean_size": 17.2}, "HSE06, relaxed against r²SCAN": {"on_each_member's_sign": {"agree": 6, "disagree": 0}, "on_each_pair's_order": {"agree": 5, "disagree": 0, "too_close_to_tell": 10}, "mean_difference": -0.183, "mean_absolute_difference_as_percent_of_the_mean_size": 2.1, "mean_absolute_difference_in_changes_between_members_as_percent_of_their_mean_size": 9.7}}}, {"quantity": "the mean over sites of the barrier of the lowest hop found at charge 0 (the vacancy moves), in eV", "methods_and_checks": ["Plane-wave PAW DFT, in periodic amorphous cells of about 72 metal atoms that a learned potential quenched and r²SCAN relaxed. r²SCAN found the structures, and the hybrids are single points there. DD-PBE0 has 1/ε∞ of exact exchange, and HISS is a double range-separated hybrid. \"HSE06, relaxed\" is no single point, but has each structure converged again in HSE06. At each charge DFT relaxed starting structures about the site, and for a full shell that stayed there a learned potential proposed more. The lowest form at the site was taken, which needn't be the lowest in the cell. Where hops were searched, it then settled, step by step, into any lower minimum that it reaches with its electrons kept, either over less than 0.2 eV or, if that minimum is no hop away, by a way no higher than its lowest hop. Values are for the settled form unless they say otherwise. A vacancy lies at that O site of the perfect film which is left over when all O are matched to those by the least movement, so it can move while trapped electrons stay on some of the same metals. An ionised one often settles at another site, and its main level then includes that move. Annealing, which wasn't done, would let an ionised one find lower sites and the glass close up further about it, and so raise its levels. A hop moves an O or H by over 1.5 Å to another site, or changes what an H is bonded to. It keeps any trapped electrons at every minimum and saddle on its way, and in r²SCAN has a barrier back of at least 0.15 eV. Its barrier is r²SCAN's highest saddle over the start, with no zero-point energy or correction for images. Where it has several, those within 0.1 eV of that one were tested too, and some lower ones, as where its prefactor is large. Its rate adds the waiting time over any of them that lengthens the wait by a quarter or more in some method. An untested one may still be the slowest. A rate is along that one way, and counts no time in any minimum but the start. A hop's end may fall further. A single hop may be undone, so these aren't the activation energies of diffusion. A hop is a site's lowest of its sort in r²SCAN, even where the defect would sooner ionise. A site has no value where none of that sort was converged, and may have none where its search suggests a lower one, so those that have one needn't be typical. Nor has it one in a method in which the hop is shallow, with a filled level at its start or a counted saddle over the conduction edge or within 0.3 eV of it. Two sites of a cell that give the same values, as where they lead to one form, count once. The methods share their sites, so they can agree on a difference that is only the sites' scatter, and the margin is only about one standard error of a difference. Against the RPA at the same structures, 36 barriers of defects with H were on average 12% lower in r²SCAN, and 7 to 8% in HSE06 and DD-PBE0, while HISS's scattered by 12%. For 24 of bare vacancies, the root mean square difference was 5% in HSE06 and DD-PBE0, 10% in r²SCAN and 14% in HISS. Converged again in cells eight times as large, in r²SCAN at the lower cutoff, 61 barriers moved by 0.10 eV (root mean square; 12% of their mean), and most where the defect rearranges the film widely. Nine more had saddles whose filled level lay over r²SCAN's conduction edge or within 0.3 eV of it, and at least four of those ionised. Even with their electrons kept at the defect, the nine fell by 25% on average (17% in HSE06 at those structures), and two by over 75%. We found no measured barrier or rate that is known to be this defect's, so these values are unchecked. Models of films' anneals and transistors' drift that were built on like calculations have missed their tests against measurements."], "members": [{"member": "In:Ga:Zn = 0:1:1, cooled at 10 K/ps", "note": "Over 25 of 32 sites, with a standard error of about 0.12. In r²SCAN the defect would probably ionise first at 19 of them, and the hop is shallow at 6 of them, where a larger cell would probably lower its barrier.", "DD-PBE0": 1.91, "HISS": 2.07, "HSE06, relaxed": 1.8}, {"member": "In:Ga:Zn = 1:1:1, cooled at 10 K/ps", "note": "Over 44 of 64 sites, with a standard error of about 0.10. In r²SCAN the defect would probably ionise first at 38 of them, and the hop is shallow at 34 of them, where a larger cell would probably lower its barrier.", "DD-PBE0": 1.75}, {"member": "In:Ga:Zn = 2:1:1, cooled at 10 K/ps", "note": "Over 21 of 32 sites, with a standard error of about 0.16. In r²SCAN the defect would probably ionise first at 21 of them, and the hop is shallow at 18 of them, where a larger cell would probably lower its barrier.", "DD-PBE0": 1.97}, {"member": "In:Ga:Zn = 3:1:1, cooled at 10 K/ps", "note": "Over 14 of 32 sites, with a standard error of about 0.18. In r²SCAN the defect would probably ionise first at 13 of them, and the hop is shallow at 14 of them, where a larger cell would probably lower its barrier.", "DD-PBE0": 1.71}, {"member": "In:Ga:Zn = 4:1:1, cooled at 10 K/ps", "note": "Over 9 of 28 sites, with a standard error of about 0.24. In r²SCAN the defect would probably ionise first at 8 of them, and the hop is shallow at 8 of them, where a larger cell would probably lower its barrier.", "DD-PBE0": 1.57}, {"member": "In:Ga:Zn = 10:1:1, cooled at 30 K/ps", "note": "Over 11 of 28 sites, with a standard error of about 0.21. In r²SCAN the defect would probably ionise first at 11 of them, and the hop is shallow at 11 of them, where a larger cell would probably lower its barrier.", "DD-PBE0": 1.98}]}, {"quantity": "the mean over sites of log10 of the rate per second of the lowest hop found at charge 0 (the vacancy moves), at 400 °C", "methods_and_checks": ["Plane-wave PAW DFT, in periodic amorphous cells of about 72 metal atoms that a learned potential quenched and r²SCAN relaxed. r²SCAN found the structures, and the hybrids are single points there. DD-PBE0 has 1/ε∞ of exact exchange, and HISS is a double range-separated hybrid. \"HSE06, relaxed\" is no single point, but has each structure converged again in HSE06. At each charge DFT relaxed starting structures about the site, and for a full shell that stayed there a learned potential proposed more. The lowest form at the site was taken, which needn't be the lowest in the cell. Where hops were searched, it then settled, step by step, into any lower minimum that it reaches with its electrons kept, either over less than 0.2 eV or, if that minimum is no hop away, by a way no higher than its lowest hop. Values are for the settled form unless they say otherwise. A vacancy lies at that O site of the perfect film which is left over when all O are matched to those by the least movement, so it can move while trapped electrons stay on some of the same metals. An ionised one often settles at another site, and its main level then includes that move. Annealing, which wasn't done, would let an ionised one find lower sites and the glass close up further about it, and so raise its levels. A hop moves an O or H by over 1.5 Å to another site, or changes what an H is bonded to. It keeps any trapped electrons at every minimum and saddle on its way, and in r²SCAN has a barrier back of at least 0.15 eV. Its barrier is r²SCAN's highest saddle over the start, with no zero-point energy or correction for images. Where it has several, those within 0.1 eV of that one were tested too, and some lower ones, as where its prefactor is large. Its rate adds the waiting time over any of them that lengthens the wait by a quarter or more in some method. An untested one may still be the slowest. A rate is along that one way, and counts no time in any minimum but the start. A hop's end may fall further. A single hop may be undone, so these aren't the activation energies of diffusion. A hop is a site's lowest of its sort in r²SCAN, even where the defect would sooner ionise. A site has no value where none of that sort was converged, and may have none where its search suggests a lower one, so those that have one needn't be typical. Nor has it one in a method in which the hop is shallow, with a filled level at its start or a counted saddle over the conduction edge or within 0.3 eV of it. Rates are from harmonic transition-state theory with quantum modes and no thermal expansion, times Skodje and Truhlar's tunnelling factor for a parabolic barrier. A prefactor is one saddle's rate divided by exp(−barrier/kT), so it includes the zero-point energy, which the barrier leaves out. Every method's rate has r²SCAN's prefactor, in which any other mode within 15 cm⁻¹ of zero counts as 15. Two sites of a cell that give the same values, as where they lead to one form, count once. The methods share their sites, so they can agree on a difference that is only the sites' scatter, and the margin is only about one standard error of a difference. Against the RPA at the same structures, 36 barriers of defects with H were on average 12% lower in r²SCAN, and 7 to 8% in HSE06 and DD-PBE0, while HISS's scattered by 12%. For 24 of bare vacancies, the root mean square difference was 5% in HSE06 and DD-PBE0, 10% in r²SCAN and 14% in HISS. Converged again in cells eight times as large, in r²SCAN at the lower cutoff, 61 barriers moved by 0.10 eV (root mean square; 12% of their mean), and most where the defect rearranges the film widely. Nine more had saddles whose filled level lay over r²SCAN's conduction edge or within 0.3 eV of it, and at least four of those ionised. Even with their electrons kept at the defect, the nine fell by 25% on average (17% in HSE06 at those structures), and two by over 75%. We found no measured barrier or rate that is known to be this defect's, so these values are unchecked. Models of films' anneals and transistors' drift that were built on like calculations have missed their tests against measurements."], "members": [{"member": "In:Ga:Zn = 0:1:1, cooled at 10 K/ps", "note": "Over 24 of 32 sites, with a standard error of about 0.78. In r²SCAN the defect would probably ionise first at 19 of them, and the hop is shallow at 6 of them, where a larger cell would probably lower its barrier.", "DD-PBE0": -0.7, "HISS": -2.0, "HSE06, relaxed": 0.1}, {"member": "In:Ga:Zn = 1:1:1, cooled at 10 K/ps", "note": "Over 44 of 64 sites, with a standard error of about 0.66. In r²SCAN the defect would probably ionise first at 38 of them, and the hop is shallow at 34 of them, where a larger cell would probably lower its barrier.", "DD-PBE0": 0.7}, {"member": "In:Ga:Zn = 2:1:1, cooled at 10 K/ps", "note": "Over 21 of 32 sites, with a standard error of about 1.07. In r²SCAN the defect would probably ionise first at 21 of them, and the hop is shallow at 18 of them, where a larger cell would probably lower its barrier.", "DD-PBE0": -0.5}, {"member": "In:Ga:Zn = 3:1:1, cooled at 10 K/ps", "note": "Over 14 of 32 sites, with a standard error of about 1.28. In r²SCAN the defect would probably ionise first at 13 of them, and the hop is shallow at 14 of them, where a larger cell would probably lower its barrier.", "DD-PBE0": 0.9}, {"member": "In:Ga:Zn = 4:1:1, cooled at 10 K/ps", "note": "Over 8 of 28 sites, with a standard error of about 1.45. In r²SCAN the defect would probably ionise first at 7 of them, and the hop is shallow at 7 of them, where a larger cell would probably lower its barrier.", "DD-PBE0": 3.0}, {"member": "In:Ga:Zn = 10:1:1, cooled at 30 K/ps", "note": "Over 11 of 28 sites, with a standard error of about 1.60. In r²SCAN the defect would probably ionise first at 11 of them, and the hop is shallow at 11 of them, where a larger cell would probably lower its barrier.", "DD-PBE0": -0.9}]}]}